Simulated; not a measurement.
{"formula": "Ba4N2ICl", "space_group": "R-3m", "property": "orbital make-up of the electronic states", "method": {"name": "r²SCAN+rVV10, with Löwdin's projections of the states", "program": "our DFT code", "known_error": "In our tests on 61 crystals, our DFT code and VASP agreed within 0.05 eV on a centre and 1 point on a share nine times in ten, but another choice of orbitals often changes a share by 10 to 60% of itself, and typically moves a centre by 0.1 eV, or by 0.3 for an early metal's d and 0.7 for a metal's p."}, "notes": ["Our DFT code projects the states on free atoms' orbitals, made orthogonal by Löwdin's method, and our own script averages over energy, so counts and shares are approximate.", "A shell's centre is the mean energy of the middle 80% of its filled states, over all its element's atoms, and its marks are the means around their 10% and 90% points. Its count includes its share of the bonds, so a formally empty shell has one too.", "What a shell has below the lowest energy that is counted, as in the 2s bands of N, O and F, is left out, so its count can be short.", "Energies are from the valence-band top, and states are counted down to −12 eV, or −17 for Ba 5p. A shell may have gaps between its marks, so its centre is a mean and needn't be a level. Weight in a distant band can pull a mark far out, and the centre too.", "The shares of the highest filled and the lowest empty state are means over any states that are degenerate with them. Those within 0.3 eV can differ, since a flatter band nearby can outweigh that state.", "The rest of the states lies in shells that aren't named, such as most elements' outer s, or in no orbital, as between the atoms. Most metals' empty p shells aren't projected on, so their neighbours' counts and shares take in part of that weight.", "The empty d shell of Ba is projected on for the shares, and not for the counts.", "The d shell of Ba is wide enough to take in part of the neighbours' states, so its weight in the filled states can be too high.", "These states are calculated without spin–orbit coupling, which would split Ba 5p and I 5p.", "The remaining notes are on the crystal's structure and ground state.", "The gap in r²SCAN+rVV10 is typically 20 to 30% too narrow, by our tests."], "values": {"filled_shells": {"Ba 5p": {"electrons_per_atom": 5.9, "centre_eV": -12.65, "lower_mark_eV": -13.7, "upper_mark_eV": -11.7}, "N 2p": {"electrons_per_atom": 4.8, "centre_eV": -0.5, "lower_mark_eV": -0.9, "upper_mark_eV": -0.2}, "I 5p": {"electrons_per_atom": 5.7, "centre_eV": -3.32, "lower_mark_eV": -4.1, "upper_mark_eV": -2.2}, "Cl 3p": {"electrons_per_atom": 5.7, "centre_eV": -4.83, "lower_mark_eV": -5.1, "upper_mark_eV": -4.5}}, "shares_within_0.3_eV_of_the_valence_band_top_percent": {"N 2p": 73, "Ba 5d": 18, "I 5p": 1, "the rest": 8}, "shares_within_0.3_eV_of_the_conduction_band_bottom_percent": {"Ba 5d": 95, "N 2p": 1, "the rest": 4}, "shares_of_the_highest_filled_state_percent": {"N 2p": 77, "Ba 5d": 11, "I 5p": 2, "Cl 3p": 1, "the rest": 9}, "shares_of_the_lowest_empty_state_percent": {"Ba 5d": 96, "the rest": 4}}, "structure": {"cell": {"a": 4.128, "c": 47.565}, "sites": [["Ba", "6c", 0, 0, 0.1184], ["Ba", "6c", 0, 0, 0.3905], ["N", "6c", 0, 0, 0.2455], ["I", "3a", 0, 0, 0], ["Cl", "3b", 0, 0, 0.5]], "relaxed_in": "r²SCAN+rVV10", "starting_structure": "a calculated one, made by putting other elements into a structure from the Materials Project or the Crystallography Open Database and relaxing it with the learned potential PET-OMat"}, "ground_state": {"method": "r²SCAN+rVV10", "program": "our DFT code", "energy_above_hull_meV_per_atom": 2, "magnetic_order": "none"}, "notes_on_the_results": {"notes": ["The highest energy at which Ba 5p holds most of the states is −12.02 eV, and the next band begins 1.30 eV above that."]}, "run_times": {"this_property": ["Our DFT code, r²SCAN+rVV10 single point with density of states, 2 runs (8 atoms, 7×7×7 k-mesh, 16×16×16 k-mesh for the density of states): 28 to 29 s each on 16 vCPUs (AMD EPYC).", "Of these, the runs added for the analysis of the shells (methods run: r²SCAN+rVV10) used 7.7 vCPU-minutes.", "Of these, the runs added for the analysis of the band edges (methods run: r²SCAN+rVV10) used 7.5 vCPU-minutes.", "A calculation may also rest on runs that weren't added for it."]}}